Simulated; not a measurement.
{"film": "amorphous In–Ga oxide (In:Ga = 2:1)", "defect": "an oxygen vacancy", "method": "Plane-wave PAW DFT in VASP 6.6.1, with the potentials In_d, Ga_d_GW, Zn, O and H, at 450 eV, in a periodic amorphous cell of about 72 metal atoms, made self-consistent at the one k-point (¼, ¼, ¼). Each run begins with a rough one in PBEsol, which in a charged cell gives a BRMIX warning, as it starts from neutral atoms. Every run is a single point at a structure that r²SCAN relaxed in our DFT code, in a cell that a learned potential had quenched. A defect's structure is a minimum from a search about one site. It needn't be the lowest there, nor its charge the stable one. The cell has one defect for about 100 O, and a uniform background cancels any charge. Its O are matched to the perfect film's by the least movement, which also names any vacant site, and a distance from the defect is from the nearest of that site and its H. The O K edge is the absorption of X-rays by one O's 1s electron, in the dipole approximation, as the mean of three polarisations. The cell is made self-consistent, without spin, with a whole 1s electron or half of one taken from that O and from the cell, in the meta-GGA r²SCAN or LAK. With that density held, the empty levels are found at four special k-points. A line's energy is its level, plus the cost in total energy of the whole hole in the same functional, plus one constant for each method, which puts crystalline ZnO's highest peak at 537.6 eV, the median of seven published spectra, which span 1.1 eV. Lines are Gaussians, 1 eV wide at half height, and there are no vibrations or excitations of a second electron. Everything is for 528 to 548 eV. The edge is where the cross-section first reaches 0.25 Mb, the mean energy is weighted by it, and a peak is a maximum that stands out by 3% of the highest. An initial-state shift is the depth of r²SCAN's 1s level with no hole, less the mean in the perfect cell. For that, the levels of the half of the atoms that lie furthest from the defect are aligned with the perfect cell's. The O is the hydroxyl's, or at a vacancy the one within 4 Å whose level the vacancy changes most, up or down. It's compared with the O at the same site of the perfect film. A film's spectrum would be the mean over all its O. The initial-state shifts aren't corrected for the charged defect's periodic images or background. In, Ga and Zn count as bonded to O within 2.65, 2.35 and 2.5 Å, and to H within 2.45, 2.2 and 2.25, and H to O within 1.3.", "film's_making": "The film is modelled by 8 cubic, periodic and stoichiometric cells of 180 atoms, with no surface and no hydrogen of their own. A learned potential cooled each from a melt, at 10 K/ps from 1,900 to 700 K, at no pressure. r²SCAN relaxed the cells to zero pressure, though a cube keeps a shear stress of about 1 GPa, and aged them: it put a vacancy (neutral, and +2) or a proton at each O, or a hydride beside each metal atom, relaxed, undid that and relaxed again, and kept any form that was over 0.04 eV lower with no O–O or metal–metal bond. A wider search can still find lower ones. A sputtered or ALD film isn't made so, and its structure may differ.", "known_errors": "At three sites in r²SCAN with a whole hole, a 3×3×3 mesh in place of the four k-points changed the cross-section by 1% on average, and moved the edge and peaks by at most 0.1 eV, though a faint peak can come or go. No larger cell was tried, and no second code has repeated a spectrum.", "lab_check": "Six measured peaks of crystalline β-Ga₂O₃, In₂O₃ and Mg(OH)₂ were compared with our nearest ones. On the scale that we had fixed beforehand, from the highest peaks of ZnO and MgO, r²SCAN's with a whole hole were 1.0 eV off on average, or 30% of the peaks' spacing, which misses our bar of 15%. That matched different peaks of MgO, so after seeing the spectra we set the scale here on ZnO alone. On it the miss is 0.5 eV (15%) with a whole hole in either functional, which is no fresh test. Half a hole does as well on the oxides, but gives no separate first peak in the hydroxide. The heights weren't checked, and we found no measured spectrum of a film like these or of a defect.", "series": "O K edges: oxygen vacancies in amorphous In–Ga oxide (In:Ga = 2:1)", "cell": {"name": "cell 3, site 81, from a later search", "atoms_with_no_defect": "In48 Ga24 O108", "side_Å": 13.19, "film's_density_g/cm³": 6.44}, "charge": "+2", "metals_about_the_vacant_site_in_the_perfect_film": "In3", "atoms_within_4_Å_of_the_defect_or_described_below,_by_their_numbers_in_this_cell,_xyz_in_Å": "the vacant site: 0.00 0.00 0.00; O 150: -1.21 -0.95 -0.11; O 163: 1.25 0.15 0.99; In 15: -0.01 -0.38 -1.74; In 5: -0.21 -1.28 1.69; O 104: 1.09 1.52 -1.68; In 28: 0.95 2.29 0.58; O 90: 1.99 -1.11 -1.79; O 166: 0.71 -3.11 0.66; In 41: -3.25 -0.71 0.14; Ga 71: 3.13 0.06 1.15; O 103: -0.69 3.20 -0.63; O 85: -3.14 1.24 -0.71; O 164: -1.28 0.42 -3.24; O 159: -1.01 -0.15 3.36; O 167: -0.69 -2.11 -2.79; O 94: 3.03 1.98 0.32; In 26: 3.22 0.95 -1.63; Ga 52: -2.48 2.81 -0.07; In 2: 2.40 -2.84 -0.65; Ga 50: 0.19 2.96 -2.41; O 108: -2.39 2.44 1.73; O 174: 0.87 2.70 2.60", "about_this_form": ["The film doesn't go back once this defect is undone, so its changes include a lasting rearrangement."], "O": "atom 104", "is": "the most changed O within 4 Å", "neighbours_(and_how_many_O_each_metal_has)": "Ga at 1.85 Å (4 O), In at 2.19 Å (5 O), In at 2.20 Å (6 O), In at 2.39 Å (6 O)", "from_the_defect_Å": 2.52, "in_the_perfect_film": "Ga at 1.79 Å (4 O), In at 2.10 Å (6 O), In at 2.13 Å (6 O)", "moved_from_there_Å": 0.68, "initial-state_shift_in_r²SCAN_eV": 0.55, "of_which_the_change_from_the_perfect_film_eV": 0.67, "absorption_in_the_perfect_film": {"cross-section_in_Mb_at_every_0.5_eV_from_528_eV": {"r²SCAN, whole hole": "0.00 0.00 0.00 0.00 0.00 0.01 0.04 0.10 0.23 0.46 0.70 0.83 0.87 0.84 0.71 0.59 0.57 0.66 0.88 1.02 0.98 0.86 0.76 0.67 0.63 0.59 0.56 0.50 0.41 0.33 0.32 0.35 0.36 0.33 0.32 0.32 0.30 0.29 0.30 0.31 0.31", "r²SCAN, half a hole": "0.00 0.00 0.00 0.00 0.01 0.03 0.07 0.13 0.25 0.42 0.58 0.74 0.87 0.83 0.68 0.61 0.61 0.72 0.95 1.14 1.13 1.05 0.95 0.90 0.86 0.83 0.80 0.66 0.51 0.44 0.46 0.46 0.42 0.40 0.40 0.36 0.34 0.34 0.35 0.35 0.34", "LAK, whole hole": "0.00 0.00 0.00 0.00 0.00 0.01 0.04 0.11 0.24 0.46 0.68 0.79 0.84 0.86 0.73 0.60 0.56 0.65 0.86 0.98 0.93 0.82 0.74 0.66 0.60 0.56 0.52 0.48 0.39 0.32 0.31 0.35 0.36 0.33 0.32 0.31 0.29 0.29 0.30 0.31 0.30"}, "peaks_in_eV_(and_Mb)": {"r²SCAN, whole hole": "534.1 (0.87), 537.6 (1.03), 543.8 (0.36)", "r²SCAN, half a hole": "534.1 (0.88), 537.7 (1.15)", "LAK, whole hole": "534.3 (0.87), 537.6 (0.98), 543.8 (0.36)"}, "edge_eV": {"r²SCAN, whole hole": 532.06, "r²SCAN, half a hole": 532.0, "LAK, whole hole": 532.04}, "mean_energy_eV": {"r²SCAN, whole hole": 538.58, "r²SCAN, half a hole": 538.93, "LAK, whole hole": 538.56}}, "absorption_with_the_defect": {"cross-section_in_Mb_at_every_0.5_eV_from_528_eV": {"r²SCAN, whole hole": "0.00 0.00 0.00 0.00 0.00 0.00 0.01 0.06 0.22 0.61 1.12 1.29 1.06 0.78 0.65 0.55 0.51 0.54 0.60 0.65 0.71 0.74 0.74 0.68 0.62 0.58 0.59 0.62 0.58 0.49 0.38 0.29 0.24 0.27 0.31 0.35 0.36 0.35 0.36 0.33 0.32", "r²SCAN, half a hole": "0.00 0.00 0.00 0.00 0.00 0.01 0.04 0.11 0.28 0.60 0.98 1.20 1.14 0.94 0.78 0.63 0.63 0.68 0.71 0.74 0.81 0.89 0.87 0.80 0.74 0.73 0.78 0.81 0.76 0.61 0.46 0.35 0.33 0.37 0.40 0.41 0.40 0.40 0.37 0.36 0.36", "LAK, whole hole": "0.00 0.00 0.00 0.00 0.00 0.00 0.02 0.07 0.26 0.68 1.14 1.23 0.99 0.76 0.63 0.53 0.50 0.52 0.57 0.63 0.69 0.71 0.69 0.64 0.59 0.54 0.55 0.59 0.56 0.48 0.38 0.29 0.25 0.27 0.32 0.35 0.35 0.35 0.36 0.33 0.32"}, "peaks_in_eV_(and_Mb)": {"r²SCAN, whole hole": "533.4 (1.30), 538.7 (0.75), 541.4 (0.62)", "r²SCAN, half a hole": "533.6 (1.21), 538.6 (0.90), 541.5 (0.81), 545.4 (0.41)", "LAK, whole hole": "533.3 (1.25), 538.5 (0.71), 541.5 (0.59), 546.9 (0.36)"}, "edge_eV": {"r²SCAN, whole hole": 532.06, "r²SCAN, half a hole": 531.94, "LAK, whole hole": 531.99}, "mean_energy_eV": {"r²SCAN, whole hole": 538.5, "r²SCAN, half a hole": 538.71, "LAK, whole hole": 538.48}}, "change_from_the_perfect_film_eV": {"edge": {"r²SCAN, whole hole": 0.0, "r²SCAN, half a hole": -0.05, "LAK, whole hole": -0.05}, "mean energy": {"r²SCAN, whole hole": -0.08, "r²SCAN, half a hole": -0.22, "LAK, whole hole": -0.08}}, "run_times": ["r²SCAN ground state, with core levels and field gradients, in VASP, 2 runs (179 to 180 atoms): 626 to 1,109 s each on 16 vCPUs (AMD EPYC, Intel Xeon).", "r²SCAN single point with a core hole, and its absorption at that density, in VASP, 2 runs (179 to 180 atoms): 3,170 to 3,649 s each on 16 vCPUs (AMD EPYC).", "r²SCAN single point with half a core hole, and its absorption at that density, in VASP, 2 runs (179 to 180 atoms): 1,685 to 2,348 s each on 16 vCPUs (AMD EPYC).", "LAK single point with a core hole, and its absorption at that density, in VASP, 2 runs (179 to 180 atoms): 3,296 to 3,302 s each on 16 vCPUs (AMD EPYC).", "LAK ground state, with core levels and field gradients, in VASP, 2 runs (179 to 180 atoms): 1,012 to 1,171 s each on 16 vCPUs (AMD EPYC)."]}